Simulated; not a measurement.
{"formula": "Sb2O3", "space_group": "Fd-3m", "property": "relaxed structure and ground state", "method": {"name": "MS2", "program": "VASP 6.6.1", "in_general": "The crystal is relaxed with density functional theory in VASP, a plane-wave PAW code, using MS2, a meta-GGA functional, with spin. DFT starts from a learned potential's guess (PET-MAD or PET-OMat) where that lies near the starting structure, and from the starting structure too where the guess goes far. A few collinear magnetic orders are tried wherever a moment survives, and the relaxation keeps the starting symmetry unless such an order lowers it. All this is at 0 K, for perfectly ordered crystals, without zero-point energy, spin–orbit coupling, a Hubbard U or long-range dispersion forces. VASP gives the energies, forces and stresses, and our own optimiser moves the atoms and the cell, with the stress corrected for the finite cutoff. In our tests, runs on one structure settled in states up to 0.17 eV per atom apart, and volumes were up to 8% too small."}, "structure": {"origin_choice": 2, "cell": {"a": 11.2}, "sites": [["Sb", "32e", 0.2402, 0.2402, 0.2402], ["O", "48f", 0.3131, 0.125, 0.125]], "relaxed_in": "MS2", "starting_structure": "a measured one from the Crystallography Open Database", "before_relaxation": {"space_group": "Fd-3m", "origin_choice": 2, "cell": {"a": 11.152}, "sites": [["Sb", "32e", 0.2397, 0.2397, 0.2397], ["O", "48f", 0.3113, 0.125, 0.125]]}}, "values": {"volume_Å3_per_atom": 17.56, "density_g_per_cm3": 5.51, "formation_energy_eV_per_atom": -1.303, "band_gap_eV": 3.32, "least_direct_gap_eV": 3.53, "magnetic_order": "none"}, "measured": ["Measured at an unlisted temperature: a = 11.152 Å (Svensson, Acta Crystallographica B, 1975; COD 9007609). The relaxed volume is 1.3% larger. In the measured cell, the relaxed fractional coordinates put every atom within 0.02 Å of its measured place."], "notes_on_the_results": {"notes": ["Relaxed Sb₂O₃: space group Fd-3m, 20 atoms in the primitive cell, 17.56 Å³ per atom, 5.51 g/cm³", "Neighbours: Sb has 3 O at 2.00 Å [SbO₃ trigonal pyramid]. O has 2 Sb at 2.00 Å (132° apart). The shortest Sb–Sb distance is 3.65 Å.", "The strongest bonds, judged by their lengths, form separate Sb₄O₆ groups, and the shortest contact between those is Sb–O at 2.91 Å.", "Formation energy: −1.303 eV per atom, from rhombohedral Sb (space group R-3m) and O₂ molecules.", "Magnetism: no moments survive from a start with parallel spins.", "Band gap (MS2): 3.32 eV, indirect, from L to Γ. The least direct gap is 3.53 eV, at Γ."]}, "run_times": {"this_calculation": ["VASP, MS2 single point (20 atoms, 16 k-points, spin-polarised, light settings): 6.5 min on 4 vCPUs (Intel Xeon).", "The learned potential PET-OMat, finite-difference Hessian to precondition DFT's relaxation, 2 runs (20 atoms): 7 to 10 s each on 4 vCPUs.", "VASP, MS2 relaxation (20 atoms, 16 k-points, 5 steps): 28 min on 4 vCPUs (AMD EPYC).", "VASP, MS2 relaxation (20 atoms, 4×4×4 k-mesh, 3 steps): 9.1 min on 16 vCPUs (AMD EPYC).", "VASP, MS2 single point with band energies (20 atoms, 3×3×3 k-mesh, bands at 33 k-points): 22 min on 4 vCPUs (AMD EPYC).", "Together these used 6.2 vCPU-hours."]}}